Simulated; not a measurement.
{"formula": "Zr6CoZn", "space_group": "I4/mmm", "property": "magnetic moments under pressure", "method": {"name": "r²SCAN, from cells of slightly less and more volume with the shape and atoms relaxed, at 0 K", "program": "dft", "known_error": "In our tests of r²SCAN on three strongly magnetic metals, the net moment's fall with pressure was within 12% of the measured one in two of them, but three times too small in YFe₂, and in 29 crystals whose d ln m/d ln V was 1 or more, another meta-GGA found no magnetic order in half, and typically differed by a factor of two in the rest."}, "notes": ["The remaining notes are on the crystal's structure and ground state.", "r²SCAN puts the magnetic metals Cr, Fe and Co too low in energy beside many of their compounds, so one that has been made can seem unstable, most of all where that element is among its competing phases.", "r²SCAN can give a metal moments that are too large, or that the real one lacks, and can choose the wrong order."], "caution": "The crystal's structure or ground state is in some doubt; see the notes after the results.", "structure": {"cell": {"a": 4.581, "c": 15.573}, "sites": [["Zr", "4e", 0, 0, 0.25], ["Zr", "8g", 0, 0.5, 0.1086], ["Co", "2a", 0, 0, 0], ["Zn", "2b", 0, 0, 0.5]], "relaxed_in": "r²SCAN", "starting_structure": "a calculated one from the Alexandria database"}, "values": {"log_moment_slope_with_log_volume": 0.89, "hydrostatic_bulk_modulus_GPa": 103}, "ground_state": {"method": "r²SCAN", "program": "dft", "energy_above_hull_meV_per_atom": 43, "magnetic_order": "ferromagnetic", "kind_of_order_is_decided_in_this_method": false}, "notes_on_the_results": {"notes": ["With 2% less and more volume (steps of 0.02 in ln V), and the shape and atoms relaxed, in the same magnetic order, the pressure changes by +2.13 and −1.99 GPa, which is a bulk modulus of 103 GPa. Each 1% of volume changes a by 0.32% and c by 0.36%.", "The integral of the spin density's size, which is 0.29 μB per atom, changes by −1.80% when squeezed and by +1.74% when stretched, so d ln m/d ln V is 0.89. The net moment changes by −0.021 and +0.020 μB per formula unit.", "The remaining notes are on the crystal's structure and ground state.", "The magnetic order is undecided, since the lowest states are too close to rank with confidence."]}, "run_times": {"this_property": ["r²SCAN relaxation in a fixed cell, 7 runs (8 atoms, 512 k-points, spin-polarised): from 7 s (1 step) to 25 s (3 steps) on 16 vCPUs, summing to 2.3 min."]}}